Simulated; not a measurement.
{"formula": "Cd4Al6O12Se", "space_group": "I-43m", "property": "spin–orbit splittings at the band edges", "method": {"name": "r²SCAN with spin–orbit coupling", "program": "dft", "known_error": "In our tests on 11 semiconductors with no atom heavier than tellurium, r²SCAN's split-off energies were typically 5% under the measured ones (in Carrier and Wei, arXiv:cond-mat/0403409), while its gaps are usually too narrow, and its spin splittings have had only one test against measurement (Sakano et al., arXiv:1205.3005)."}, "notes": ["The bands, and so the gap, were made self-consistent with spin–orbit coupling, with no atom moved.", "The remaining notes are on the crystal's structure and ground state.", "The gap in r²SCAN is typically 20 to 30% too narrow, by our tests."], "structure": {"cell": {"a": 8.896}, "sites": [["Cd", "8c", 0.1713, 0.1713, 0.1713], ["Al", "12d", 0.25, 0.5, 0], ["O", "24g", 0.1416, 0.1416, 0.4157], ["Se", "2a", 0, 0, 0]], "relaxed_in": "r²SCAN", "starting_structure": "a guess, made by putting other elements into another crystal's structure, and relaxing or resizing it with learned potentials"}, "values": {"r²SCAN_gap_without_the_coupling_eV": 3.22, "r²SCAN_gap_with_the_coupling_eV": 3.18, "valence_top_at": "P", "conduction_bottom_at": "Γ", "valence_spin_splitting_meV": 0, "conduction_spin_splitting_meV": 0, "conduction_spin_splitting_coefficient_α_eV_Å": "under 0.05"}, "ground_state": {"method": "r²SCAN", "program": "dft", "energy_above_hull_meV_per_atom": 0, "magnetic_order": "none"}, "notes_on_the_results": {"notes": ["Without the coupling, the valence edge at P is a threefold level. With it, the second pair of levels there lies under 1 meV lower than the first, and the third 116 meV lower. The closest fit to one threefold level has a split-off energy of 116 meV. That doesn't count as a value, since without the coupling another level lies only 197 meV beyond it, and may be among those pairs.", "Without the coupling, the conduction edge isn't a threefold level that lies clear of the other bands, so it gets no split-off energy.", "Spins at the valence edge: the band's two branches lie within 1 meV of each other. The edge is a valley away from the k-points at which time reversal makes them meet, so it has no linear coefficient.", "Spins at the conduction edge: the band's two branches lie within 1 meV of each other. Near Γ they have no splitting that is linear in k, or one with a coefficient under 0.05 eV Å."]}, "run_times": {"this_property": ["r²SCAN+SOC single point with band energies (23 atoms, 3×3×3 k-mesh, with a search for the band edges over many further k-points): 68 s on 16 vCPUs (Intel Xeon)."]}}